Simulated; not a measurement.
{"formula": "Zn2GaCr3Se8", "space_group": "R-3m", "property": "magnetocrystalline anisotropy and orbital moments", "method": {"name": "r²SCAN with spin–orbit coupling, in the projected form, by second variation, without the spins' canting", "program": "dft", "known_error": "On insulators with first-row d³ or high-spin d⁵ ions in our tests, it missed the measured anisotropy by up to 0.35 meV per magnetic atom. On eight of those in the DFT code, second variation missed by up to 0.13 meV, which was half of that crystal's measured value, and gave the wrong sign for one with a tiny anisotropy. r²SCAN has no unique form for spins that can tilt. On 60 random magnets with small cells, in the DFT code but with older PAW data and coarser k-meshes, the spin–orbit part in its multicollinear form, which we trust less, differed from the projected form's by a median of 21%, and had the other sign for 6."}, "notes": ["The anisotropy is for 0 K, and includes the dipolar energy. We haven't tested the orbital moments against measurements.", "An element's sites are numbered as they come in the structure.", "The remaining notes are on the crystal's structure and ground state.", "r²SCAN can choose the wrong magnetic order, or give one to a crystal that really has none."], "caution": "Some of these results are doubtful; see the notes after them.", "values": {"anisotropy_constant_MJ_per_m3": -0.097, "anisotropy_energy_meV_per_magnetic_atom": -0.06, "easy_plane_at_right_angles_to": "c", "direction_is_clear_of_the_known_error": false, "orbital_moments_μB": {"spins along c": {"Cr": -0.002, "Se1": 0.005, "Se2": 0.003}, "spins along a": {"Cr": -0.002, "Se1": 0.003, "Se2": 0.003}}}, "structure": {"cell": {"a": 7.477, "c": 18.322}, "sites": [["Zn", "6c", 0, 0, 0.376], ["Ga", "3a", 0, 0, 0], ["Cr", "9d", 0.5, 0, 0.5], ["Se", "6c", 0, 0, 0.2411], ["Se", "18h", 0.1551, 0.8449, 0.0879]], "relaxed_in": "r²SCAN", "starting_structure": "a calculated one from the Materials Project"}, "ground_state": {"method": "r²SCAN", "program": "dft", "energy_above_hull_meV_per_atom": 34, "magnetic_order": "antiferromagnetic"}, "notes_on_the_results": {"notes": ["In the calculated order, spins are parallel out to 3.74 Å, and opposed in half of the Cr–Cr pairs at 6.48 Å and in half at 7.48 Å. The real crystal's pattern can be another.", "Spin–orbit coupling is added to the collinear state by second variation. In r²SCAN the spin moments within atomic spheres are Cr ±2.89, Se1 ±0.08, Se2 ±0.07 μB. Without spin–orbit coupling, and on a rough k-mesh, the gap is about 0.9 eV.", "The spins come out lying in the plane at right angles to c. Along c they cost 0.060 meV per magnetic atom more, so K = −0.097 MJ/m³, to within about 0.001 from the k-points and their smearing. In our tests on insulators semilocal functionals have missed by as much as this K, so which direction is easiest is in some doubt.", "In meV per magnetic atom, the energy along a less that along c is made of −0.004 from spin–orbit coupling in second variation and −0.055 from the dipolar fields between the atoms (without a sample's shape). Half the change in each element's spin–orbit energy is Zn −0.001, Ga −0.002, Cr −0.004, Se +0.003. That splits what two elements cause together equally between them, and would add up to the first part if second order were exact.", "Orbital moments are means over a site's atoms, projected on orthogonalised (Löwdin) atomic orbitals, in second variation, and positive where parallel to the atom's spin.", "The dipolar part is summed over the spin density of the run without spin–orbit coupling. It leaves out each atom's field on itself, taking an atom to be all the points that lie nearest to it.", "In its projected form, r²SCAN sees the spin density only along the direction that is being tested, so a tilt of the spins away from that direction has no exchange field. Symmetry lets the spins cant when they lie along some of these directions. The projected form leaves out the energy of that canting, which can exceed the whole anisotropy, and reverse its sign. Second variation in the multicollinear form, which includes canting but can also give an ion a false anisotropy, above all one of spin ½, would make the whole energy along a less that along c −0.054 meV per magnetic atom, in place of −0.060.", "The finest k-mesh has 256 points, with a smearing of 0.05 eV. The directions are compared by their free energies at that smearing. The PAW data and the cutoff, of 528 eV, are the defaults of the DFT code.", "The remaining notes are on the crystal's structure and ground state.", "Without a U, the gap in r²SCAN of a compound with moments on an open d shell can be several times too narrow."]}, "run_times": {"this_property": ["r²SCAN single point (28 atoms, 32 k-points, spin-polarised): 20 s on 8 vCPUs (Intel Xeon).", "NumPy and SciPy, dipolar sum over the spin density: 15 s on 8 vCPUs (Intel Xeon).", "r²SCAN single point with force-theorem magnetic anisotropy, continued from the converged state, 3 runs (28 atoms, 32 k-points, spin-polarised): from 58 s to 4.5 min (256-point k-mesh for the non-self-consistent bands) on 8 vCPUs (Intel Xeon), summing to 9.4 min.", "Together these used 80 vCPU-minutes."]}}